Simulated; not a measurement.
{"formula": "GaSnS3", "space_group": "P2_1", "property": "one free layer's structure and bands, and the energy to peel it off the crystal", "method": {"name": "r²SCAN+rVV10", "program": "dft", "known_error": "In our tests its exfoliation energies lay within the wide scatter of measurements for three crystals and 35% under the one measurement for a fourth, and of gapless layers only graphene has been compared, whose work function it put 0.3 eV too low."}, "notes": ["The layer's values leave out spin–orbit coupling.", "The shortest contact between the crystal's layers is S–S.", "The layer was relaxed with about 14 Å of vacuum between its images, keeping its symmetry, and wasn't tested for distortions or unstable vibrations. Its cell is converged to about 0.3% by its stress, with any steps made between relaxations in fixed cells.", "The space group and the ground state are the bulk crystal's, as are the sizes of the errors in the later notes, though their warnings about the method hold for the layer too."], "values": {"exfoliation_energy_meV_per_Å2": 16.2, "exfoliation_energy_meV_per_atom": 38, "layer_band_gap_eV": 0.0, "layer_states_at_fermi_level_per_eV_per_atom": 0.19, "layer_work_function_eV": 5.39, "layer_magnetic_order": "none", "layer_thickness_between_outermost_nuclei_Å": 7.19, "layer_strain_when_freed_percent": {"least": -0.3, "greatest": 0.3}, "layer_spacing_in_the_crystal_Å": 9.79, "shortest_contact_between_layers_Å": 3.7}, "structure": {"free_layer": {"layer_group_in_its_standard_setting": "p2_111", "cell": {"a": 3.712, "b": 6.318, "gamma": 90.0}, "columns": ["element", "x", "y", "height_Å"], "atoms": [["Ga", 0.6724, 0.0272, -2.586], ["Ga", 0.3276, 0.5272, 2.586], ["Sn", 0.1675, 0.4721, -1.643], ["Sn", 0.8325, 0.9721, 1.643], ["S", 0.171, 0.177, -3.596], ["S", 0.6754, 0.677, -2.985], ["S", 0.653, 0.2006, -0.544], ["S", 0.347, 0.7006, 0.544], ["S", 0.3246, 0.177, 2.985], ["S", 0.829, 0.677, 3.596]], "relaxed_in": "r²SCAN+rVV10"}, "bulk_crystal": {"cell": {"a": 3.724, "b": 6.299, "c": 9.87, "beta": 97.49}, "sites": [["Ga", "2a", 0.0755, 0, 0.2341], ["Sn", "2a", 0.3955, 0.9446, 0.6663], ["S", "2a", 0.0653, 0.648, 0.1963], ["S", "2a", 0.127, 0.1717, 0.4437], ["S", "2a", 0.4613, 0.6511, 0.8678]], "relaxed_in": "r²SCAN+rVV10", "starting_structure": "a calculated one from the Alexandria database"}}, "ground_state": {"method": "r²SCAN+rVV10", "program": "dft", "energy_above_hull_meV_per_atom": 95, "magnetic_order": "none"}, "run_times": {"this_property": ["r²SCAN+rVV10 single point, 36 runs (10 atoms): from 10 s (135 k-points, cell with vacuum) to 56 s (945 k-points) on 16 vCPUs (AMD EPYC), summing to 22 min.", "r²SCAN+rVV10 relaxation in a fixed cell, 4 runs (10 atoms, 135 k-points, cell with vacuum): from 18 s (5 steps) to 24 s (6 steps) on 16 vCPUs (AMD EPYC), summing to 85 s.", "r²SCAN+rVV10 single point with band energies (10 atoms, 135 k-points, bands at 138 k-points, cell with vacuum): 24 s on 16 vCPUs (AMD EPYC).", "Together these used 6.3 vCPU-hours."]}}